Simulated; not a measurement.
{"film": "amorphous Ga–Zn oxide (Ga:Zn = 2:1)", "defect": "one added H", "method": "Plane-wave PAW DFT in VASP 6.6.1, with the potentials In_d, Ga_d_GW, Zn, O and H, at 450 eV, in a periodic amorphous cell of about 72 metal atoms, made self-consistent at the one k-point (¼, ¼, ¼). Each run begins with a rough one in PBEsol, which in a charged cell gives a BRMIX warning, as it starts from neutral atoms. Every run is a single point at a structure that r²SCAN relaxed in our DFT code, in a cell that a learned potential had quenched. A defect's structure is a minimum from a search about one site. It needn't be the lowest there, nor its charge the stable one. The cell has one defect for about 100 O, and a uniform background cancels any charge. Its O are matched to the perfect film's by the least movement, which also names any vacant site, and a distance from the defect is from the nearest of that site and its H. r²SCAN and LAK are meta-GGAs, and HSE06 is a screened hybrid. A quadrupole coupling, as NMR sees it, is C_Q = eQV_zz/h, where V_zz is the largest principal value in size of the electric field gradient at the nucleus, with the atoms at rest and no spin. η is that tensor's asymmetry, from 0 to 1, and near 1 the sign of C_Q means little. Q is 2.85783 for ²H, −25.58 for ¹⁷O, 772 for ¹¹⁵In, 107 for ⁷¹Ga and 122 for ⁶⁷Zn, in mb (Pyykkö, Mol. Phys. 116, 1328, 2018), the last good to 8%. The cores are frozen, so their polarisation is left out. The atoms described are any H, any hydroxyl's O, the nearest metal to any H on metal and, where electrons are trapped, the nearby metal or pair of metals whose spheres gain most s electrons in r²SCAN. Beside an H, those must also match the metals that hold the electrons in our DFT code. If that leaves no O or no metal, the most changed one is added, which is that within 4 Å whose 1s level the defect moves most, up or down. In, Ga and Zn count as bonded to O within 2.65, 2.35 and 2.5 Å, and to H within 2.45, 2.2 and 2.25, and H to O within 1.3.", "film's_making": "The film is modelled by 8 cubic, periodic and stoichiometric cells of 168 atoms, with no surface and no hydrogen of their own. A learned potential cooled each from a melt, at 10 K/ps from 1,900 to 700 K, at no pressure. r²SCAN relaxed the cells to zero pressure, though a cube keeps a shear stress of about 1 GPa, and aged them: it put a vacancy (neutral, and +2) or a proton at each O, or a hydride beside each metal atom, relaxed, undid that and relaxed again, and kept any form that was over 0.04 eV lower with no O–O or metal–metal bond. A wider search can still find lower ones. A sputtered or ALD film isn't made so, and its structure may differ.", "known_errors": "Against PySCF's r²SCAN with all electrons in 11 small molecules, the gradients at In, Ga and Zn were on average 10 to 12% too small with the usual potentials, and 2 to 4% with semicore ones, which free the next s and p shells. With either they were about 4% too small at O, and 3% too large at H. In four cells of amorphous InGaZnO₄, semicore potentials raised In's by 10%, Ga's by 9% and Zn's by 4%. No value here is corrected for that. In five defects' cells with the usual potentials, a cutoff of 600 eV or four k-points moved an element's in r²SCAN by under 1% on average. No larger cell was tried, and no second code has repeated a film.", "lab_check": "Against seven measured couplings of Zn, Ga and O in crystalline oxides and hydroxides, r²SCAN's median miss was 20%, which misses our bar of 15%, LAK's 20% and HSE06's 18%. r²SCAN's were 20 to 26% too small at three Ga, 43% at the one Zn, and up to 17% too large at three O. With semicore potentials, which we tried afterwards, its median miss was 18%. We found none at In or H, or in a film.", "series": "Quadrupole couplings: added H atoms in amorphous Ga–Zn oxide (Ga:Zn = 2:1)", "cell": {"name": "cell 8, site 138", "atoms_with_no_defect": "Ga48 Zn24 O96", "side_Å": 12.94, "film's_density_g/cm³": 5.08}, "charge": "+1", "hydrogen_is": "a hydroxyl", "atoms_within_4_Å_of_the_defect_or_described_below,_by_their_numbers_in_this_cell,_xyz_in_Å": "H 168: 0.00 0.00 0.00; O 149: -0.32 -0.89 -0.25; O 73: 0.19 1.90 0.25; Zn 56: -1.78 -0.41 -1.43; Ga 2: 1.01 -2.18 0.20; O 138: 1.10 -1.52 2.03; O 128: -2.09 1.44 -1.11; Ga 10: -0.57 2.51 -1.33; O 85: 2.38 -1.45 -0.95; Zn 48: -0.20 -0.38 2.99; Ga 39: 2.00 2.27 0.60; Ga 9: -1.16 2.49 1.50; O 122: -1.32 1.11 2.70; O 144: 2.21 1.49 2.27; O 76: 0.37 2.08 -2.80; O 110: 3.06 1.57 -0.80; Zn 68: 2.70 -0.41 2.26; O 155: -1.44 -0.34 -3.37; O 161: 0.03 -3.74 -0.29; Ga 30: 3.67 -0.11 -1.30; O 132: -3.34 -1.53 -1.51", "about_this_form": ["The perfect film here is a lower form of the cell, to which the search for this defect led.", "The film doesn't go back once this defect is undone, so its changes include a lasting rearrangement."], "nuclei": [{"nucleus": "²H of atom 168", "is": "a hydroxyl's H", "neighbours_(and_how_many_O_each_metal_has)": "nearest O at 0.975 and 1.93 Å; its O has Ga at 1.91 Å (5 O), Zn at 1.94 Å (4 O)", "C_Q_MHz": {"r²SCAN": 0.262, "LAK": 0.262, "HSE06": 0.264}, "η": {"r²SCAN": 0.11, "LAK": 0.12, "HSE06": 0.11}}, {"nucleus": "¹⁷O of atom 149", "is": "a hydroxyl's O", "neighbours_(and_how_many_O_each_metal_has)": "Ga at 1.91 Å (5 O), Zn at 1.94 Å (4 O); H at 0.975 Å", "from_the_defect_Å": 0.97, "in_the_perfect_film": "Ga at 1.83 Å (5 O), Zn at 1.84 Å (4 O), Zn at 1.97 Å (4 O)", "moved_from_there_Å": 0.8, "in_the_perfect_film_in_r²SCAN": {"C_Q_MHz": 5.27, "η": 0.72}, "C_Q_MHz": {"r²SCAN": 7.26, "LAK": 6.95, "HSE06": 7.42}, "η": {"r²SCAN": 0.67, "LAK": 0.8, "HSE06": 0.65}}, {"nucleus": "⁷¹Ga of atom 2", "is": "the most changed metal within 4 Å", "neighbours": "O at 1.90, 1.91, 1.94, 1.94 and 1.94 Å; nearest metal Ga at 2.88 Å", "from_the_defect_Å": 2.41, "in_the_perfect_film": "O at 1.83, 1.94, 1.94, 1.96 and 2.00 Å; nearest metal Ga at 2.89 Å", "moved_from_there_Å": 0.13, "in_the_perfect_film_in_r²SCAN": {"C_Q_MHz": -23.8, "η": 0.55}, "C_Q_MHz": {"r²SCAN": -12.8, "LAK": -12.7, "HSE06": -13.2}, "η": {"r²SCAN": 0.74, "LAK": 0.75, "HSE06": 0.76}}], "other_atoms_within_4_Å": {"columns": "the atom (and its neighbours), its distance from the defect in Å, C_Q in MHz in the perfect film in r²SCAN, the same here in r²SCAN, LAK and HSE06, and η here in r²SCAN", "rows": ["O 73 (Ga3) 1.93 5.22 4.16 3.95 4.27 0.56", "Zn 56 (4 O) 2.32 43.6 10.4 10.6 10.6 0.65", "O 138 (Ga2Zn2) 2.77 2.08 2.36 2.23 2.45 0.39", "O 128 (Ga2Zn) 2.77 5.01 5.02 4.71 5.19 0.69", "Ga 10 (4 O) 2.90 16.7 15.8 15.8 16.3 0.64", "O 85 (Ga3) 2.95 5.26 6.18 5.90 6.31 0.33", "Zn 48 (4 O) 3.03 -25.6 -25.4 -25.6 -26.6 0.58", "Ga 39 (4 O) 3.09 -10.9 -12.4 -12.4 -13.1 0.24", "Ga 9 (4 O) 3.13 18.8 21.3 21.5 21.9 0.36", "O 122 (Ga2Zn) 3.20 5.18 5.27 4.90 5.47 0.29", "O 144 (Ga2Zn) 3.50 5.84 5.87 5.54 6.03 0.62", "O 76 (Ga2Zn) 3.51 5.47 5.35 4.93 5.56 0.37", "O 110 (Ga3) 3.53 6.80 6.85 6.50 7.02 0.44", "Zn 68 (4 O) 3.54 39.5 38.5 39.1 38.5 0.30", "O 155 (GaZn2, was Ga2Zn2) 3.68 4.22 -3.66 -3.42 -3.81 0.75", "O 161 (Ga3) 3.75 4.51 5.24 4.77 5.49 0.43", "Ga 30 (4 O) 3.90 19.8 22.4 22.6 23.2 0.04", "O 132 (Ga2Zn) 3.97 5.50 5.62 5.24 5.80 0.82"]}, "run_times": ["r²SCAN ground state, with core levels and field gradients, in VASP, 2 runs (168 to 169 atoms): 415 to 615 s each on 16 vCPUs (AMD EPYC, Intel Xeon).", "LAK ground state, with core levels and field gradients, in VASP (169 atoms): 605 s on 16 vCPUs (Intel Xeon).", "HSE06 ground state, with core levels and field gradients, in VASP (169 atoms): 3,232 s on 16 vCPUs (AMD EPYC)."]}